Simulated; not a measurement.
{"formula": "Rb2AgAs3Se6", "space_group": "P2_1/c", "property": "point defect", "of": {"defect": "Sn on As's site", "site": ["As", "4e", 0.3399, 0.5442, 0.3684]}, "method": {"name": "HSE06 supercell at one k-point, with the atoms held where r²SCAN+rVV10 left them after a search in PBEsol, and corrected for its size", "program": "VASP 6.6.1, with our DFT code for the band gap and the permittivities, and pydefect 0.10.1 for the correction", "known_error": "Twenty donors' levels were 0.13 eV from measured ones on average, but the eight deeper than 0.1 eV were 0.3 off and the worst 1.2; it binds localised holes less deeply than our study in r²SCAN, by up to 2 eV in the widest gaps."}, "notes": ["Only the nearest neighbours are listed, so longer bonds may be left out.", "The remaining notes are on the crystal's structure and ground state.", "r²SCAN+rVV10 puts Cu's and Ag's filled d levels too high, so such a compound's gap is typically 0.6 to 1.1 eV too narrow, and can close."], "caution": "Some of these results are doubtful; see the notes after them.", "values": {"host_band_gap_eV": 2.14, "stable_charges": [1, 0, -1], "transition_levels": [{"charges": "+1/0", "above_valence_band_eV": 0.33, "below_conduction_band_eV": 1.81}, {"charges": "0/-1", "above_valence_band_eV": 0.76, "below_conduction_band_eV": 1.38}]}, "structure": {"cell": {"a": 12.712, "b": 7.702, "c": 18.233, "beta": 128.44}, "sites": [["Rb", "4e", 0.0799, 0.1105, 0.2328], ["Rb", "4e", 0.2763, 0.6299, 0.6104], ["Ag", "4e", 0.0285, 0.0057, 0.425], ["As", "4e", 0.2811, 0.0905, 0.6541], ["As", "4e", 0.3399, 0.5442, 0.3684], ["As", "4e", 0.3898, 0.1613, 0.5065], ["Se", "4e", 0.0858, 0.2358, 0.0505], ["Se", "4e", 0.1578, 0.6783, 0.231], ["Se", "4e", 0.2241, 0.1051, 0.9182], ["Se", "4e", 0.2531, 0.5832, 0.9567], ["Se", "4e", 0.3855, 0.2113, 0.8086], ["Se", "4e", 0.4567, 0.2354, 0.6606]], "relaxed_in": "r²SCAN+rVV10", "starting_structure": "a measured one from the Crystallography Open Database"}, "ground_state": {"method": "r²SCAN+rVV10", "program": "our DFT code", "energy_above_hull_meV_per_atom": 0, "magnetic_order": "none"}, "notes_on_the_results": {"notes": ["Charges from +1 to −1 were calculated, in a supercell of 96 atoms whose images lie 14.9 Å apart. There, at one mean-value k-point, away from Γ, VASP relaxed eleven defect structures with PBEsol, and then, with r²SCAN+rVV10, the best at each charge that the defect held. A relaxation stops, often at its first step in the second functional, once it is predicted to gain under 4 meV more in the first or 8 meV in the second, and that gain is counted. One that runs out of steps may have up to 50 meV left. The size correction (after Kumagai and Oba) uses a static permittivity of 8.1 to 10.9 by axis. Of three sites it is on the one that is lowest at a charge of −1, by 0.02 and 0.09 eV in PBEsol. Its other charges were started only there, and on another site its levels may differ.", "VASP then ran HSE06 on four of the defect's structures and on the perfect cell, with the atoms held. Those are the states that were stable in r²SCAN or might become so, and the hybrid hasn't tested any other charge. The valence-band top is the perfect cell's highest level, moved by r²SCAN's step from its k-point to the true top, and the gap of 2.1 eV is HSE06's by our DFT code.", "As the Fermi level rises through the gap, the defect's charge goes from +1 to 0, then −1. (+1/0) lies 0.33 eV above the valence-band top and 1.81 eV below the conduction-band bottom. (0/−1) lies 0.76 eV above the valence-band top and 1.38 eV below the conduction-band bottom.", "Counting from the valence-band top, the study from r²SCAN+rVV10's energies, in the same gap, has (+1/0) unsettled at 0.30 eV; (0/−1) at 0.75 eV. That study's energy at a charge of 0 isn't plain r²SCAN's, whose self-interaction tends to spread a carrier. The trapped hole's energy is taken from its orbital, as calculated in the same structure without that carrier.", "At a charge of −1, it has 3 Se at 2.60 to 2.79 Å, where As had 3 Se at 2.34 to 2.49 Å. At a charge of 0, with one unpaired electron and 70% of the atoms' spin on one Sn and three Se, it has 3 Se at 2.53 to 2.68 Å, where As had 3 Se at 2.34 to 2.49 Å. At a charge of +1, it has 3 Se at 2.48 to 2.69 Å, where As had 3 Se at 2.34 to 2.49 Å, and lies 0.6 Å off the site.", "With self-interaction taken out, the study in r²SCAN traps a hole 0.75 eV from the valence-band top, at a charge of 0. Methods can differ by half an eV or more on such a carrier, even on one structure."]}, "run_times": {"this_property": ["Our DFT code, r²SCAN single point, 2 runs (48 atoms): 16 s (12 k-points) and 36 s (32 k-points) on 16 vCPUs (Intel Xeon).", "Our DFT code, r²SCAN single point with band energies, 4 runs (48 atoms): from 36 s (18 k-points, bands at 4 k-points) to 1.9 min (12 k-points, bands at 43 k-points) on 16 vCPUs, summing to 4.4 min.", "Our DFT code, HSE06 single point with band energies (48 atoms, 4 k-points, bands at 3 k-points): 3.0 h on 32 vCPUs (Intel Xeon).", "Our DFT code, r²SCAN DFPT Γ-point phonons, permittivity and Born charges with their ground state (48 atoms, 12 k-points, further k-points of its own for the field's response): 9.8 min on 16 vCPUs (Intel Xeon).", "pydefect, finite-size charge corrections, 19 runs: 1 to 4 s each on 4 vCPUs, summing to 50 s.", "Its runs, timed or not, include those on the perfect crystal, and the semilocal search for the defect's structures."]}}